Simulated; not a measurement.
{"formula": "Sr4SbPO", "space_group": "I4mm", "property": "refractive index and optical absorption", "method": {"name": "r²SCAN+rVV10 by independent particles, moved to HSE06's gap, without excitons, local fields, phonons or spin–orbit coupling", "program": "dft", "known_error": "In our tests on 54 crystals with direct gaps over 1.2 eV, it missed the refractive index measured below the gap by 3% on average, while Abbe numbers were about a quarter too high, and absorption near the edge was often only half the measured."}, "notes": ["If p, d or f levels of Sb form a band edge, spin–orbit coupling mixes them, which can shrink the spread between polarisations.", "The onsets share the error of HSE06's gap. In our tests on 150 semiconductors to which it gave 1 to 4 eV, HSE06 missed the measured gap by 0.3 eV on average, and was up to about 1 eV too narrow in ionic ones.", "Coordinates of k are in the reciprocal axes of the conventional cell.", "The remaining notes are on the crystal's structure and ground state.", "The gap in r²SCAN+rVV10 is typically 20 to 30% too narrow, by our tests.", "With spin–orbit coupling a gap in r²SCAN+rVV10 is usually too narrow, so it needn't be nearer the real one than the gap without."], "caution": "Some of these results are doubtful; see the notes after them.", "values": {"refractive_index_at_long_wavelengths": 2.6, "electronic_permittivity": 6.73, "refractive_index_at_589_nm": 3.0, "refractive_index_at_589_nm_by_polarisation": {"across c": 3.06, "along c": 2.9}, "birefringence_at_long_wavelengths": 0.049, "birefringence_at_589_nm": 0.154, "abbe_number": null, "onset_of_direct_absorption_at_1_per_μm_eV": 1.83, "onset_above_band_gap_eV": 0.05, "onset_of_direct_absorption_at_10_per_μm_eV": 2.72, "direct_absorption_at_589_nm_per_μm": 4.6, "efficiency_of_an_ideal_solar_cell_0.5_μm_thick_by_direct_absorption_percent": 25.3}, "structure": {"cell": {"a": 4.847, "c": 16.954}, "sites": [["Sr", "2a", 0, 0, 0], ["Sr", "2a", 0, 0, 0.3536], ["Sr", "4b", 0, 0.5, 0.1599], ["Sb", "2a", 0, 0, 0.8045], ["P", "2a", 0, 0, 0.5336], ["O", "2a", 0, 0, 0.1452]], "relaxed_in": "r²SCAN+rVV10", "starting_structure": "a calculated one from the Open Quantum Materials Database"}, "ground_state": {"method": "r²SCAN+rVV10", "program": "dft", "energy_above_hull_meV_per_atom": 2, "magnetic_order": "none"}, "notes_on_the_results": {"notes": ["Every transition is moved up by 0.31 eV, which makes the least direct gap 1.81 eV, as in HSE06. The band gap in HSE06 is 1.78 eV, and without phonons nothing is absorbed between the two.", "The transition across r²SCAN+rVV10's least direct gap, at the zone-boundary point k = (0, 0, 1), is allowed: its Kane energy 2|p|²/m is 3.87 eV, as a mean over polarisations (5.8 across c and 0.00 along c). That is summed over the 2 transitions within about 0.03 eV of the lowest.", "Some polarisation reaches 1 per μm at 1.82 eV, and at 2.44 eV all of them do, a spread of 0.63 eV. By axis, it is first reached at 1.82 eV across c and 2.44 eV along c.", "Up to 9 eV, the mean ε₂, smoothed, has a peak of 12 at 3.6 eV.", "Light of 589 nm lies above the direct gap, so the index there is the real part of a complex one, which we haven't tested and which can change fast with the wavelength. The mean index rises by 0.1460 from 656 to 486 nm, for an Abbe number of 13.7, which doesn't count, since the crystal absorbs at or near those wavelengths.", "Sunlight (AM1.5G) offers 20.2 mA/cm² above the band gap of 1.78 eV, of which a film 500 nm thick on a mirror, with no reflection at its front, absorbs 18.6. With only the radiative loss of a perfect absorber with that gap, a film's efficiency would be 25.3%.", "Spin–orbit coupling, which is left out, narrows the least direct gap by 0.14 eV, and may move the onsets by as much."]}, "run_times": {"this_property": ["HSE06 single point (7 atoms, 72 k-points): 14 s on 16 vCPUs (AMD EPYC).", "r²SCAN+rVV10 single point with independent-particle optics, 2 runs (7 atoms, 100 k-points): 26 s (1 k-point for the optics, 34 empty bands) and 2.3 min (56 empty bands) on 4 vCPUs (AMD EPYC).", "Together these used 15 vCPU-minutes."]}}